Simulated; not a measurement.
{"formula": "SiC", "space_group": "P6_3mc", "property": "a dopant's or impurity's charge states, levels and formation energy", "of": {"defect": "Pt on Si's site", "site": ["Si", "2b", "1/3", "2/3", 0.2501]}, "series": ["Guests on Si's site in SiC (P6_3mc)", "Pt on Si's site in different crystals"], "results": {"r²SCAN": {"method": {"name": "r²SCAN supercell at one k-point, searched from several starting structures in PBEsol, corrected for its size, and set against HSE06's band edges, with the energies of the states that are stable or nearly so from a larger supercell of 184 atoms", "program": "VASP 6.6.1 for the supercells and the alignment of the band edges, and our DFT code for the host's permittivities, gap in HSE06 and competing phases, with our own scripts for the search, the relaxations and the size correction", "known_error": "As it's run here, against 33 measured levels of 4d and 5d metals on a site (21 in Si or Ge), this method was 0.18 eV off on average, or 14% of the gap (35% at worst), and mostly too high, where guessing mid-gap is 26% off. Any that it didn't find in the gap (5) count as at its edge. That passed our mark. The tests of the method as it's run here weren't blind: the calculation, and our rules for which values count, were refined after results on those cases had been seen, though nothing was fitted to them. Formation energies were checked only for 8 interstitial 3d metals in Si, and were 0.43 eV (16%) from measured ones on average, and mostly too low.", "formation_energies": "They are VASP's, all lowered by 0.02 eV, which is our DFT code's difference from it on single points at a charge of 0, each with its own elements. That is because VASP's PAW files here are lighter."}, "values": {"host_band_gap_in_HSE06_eV": 3.14, "stable_charges": [2, 1, 0, -1, -2], "transition_levels": [{"charges": "+2/+1", "above_valence_band_eV": 0.81, "below_conduction_band_eV": 2.33}, {"charges": "+1/0", "above_valence_band_eV": 1.34, "below_conduction_band_eV": 1.8}, {"charges": "0/-1", "above_valence_band_eV": 1.85, "below_conduction_band_eV": 1.29}, {"charges": "-1/-2", "above_valence_band_eV": 2.83, "below_conduction_band_eV": 0.31}], "formation_energy_with_fermi_level_at_valence_band_top_eV": {"+2": 3.48, "+1": 4.29, "0": 5.63, "-1": 7.48, "-2": 10.31, "-3": 13.68}, "formation_energy_with_fermi_level_in_mid_gap_eV": 5.63, "growth_for_these_energies": {"favours_the_defect": "most", "chemical_potentials_from_elements_at_0_K_eV": {"Pt": -0.86, "Si": -0.59}, "in_equilibrium_with": ["elemental C", "solid Pt₂Si from the Materials Project"]}, "unpaired_electrons": {"+2": 0, "+1": 1, "0": 2, "-1": 3, "-2": 2}, "capture_of_a_carrier": {"charge_before": 1, "captures": "electron", "zero_phonon_line_eV": 1.8, "relaxation_energy_eV": 0.3, "mean_phonon_energy_meV": 83, "huang_rhys_factor": 3.6, "classical_barrier_to_nonradiative_capture_eV": 1.9, "emission_peak_if_radiative_eV": 1.5, "emission_width_at_300_K_eV": 0.38}}, "bader_charges": {"method": "Bader's partition of r²SCAN's density in our DFT code, on VASP's structures and spins, in units of e. They are usually much smaller than formal charges.", "by_the_cell's_charge": {"+2": {"guest": 0.49, "atom_that_it_replaces": 2.89, "nearest_neighbours": [{"element": "C", "count": 4, "mean_charge": -2.05, "in_the_perfect_crystal": -2.89}]}, "+1": {"guest": 0.41, "atom_that_it_replaces": 2.89, "nearest_neighbours": [{"element": "C", "count": 4, "mean_charge": -2.17, "in_the_perfect_crystal": -2.89}]}, "0": {"guest": 0.32, "atom_that_it_replaces": 2.89, "nearest_neighbours": [{"element": "C", "count": 4, "mean_charge": -2.3, "in_the_perfect_crystal": -2.89}]}, "−1": {"guest": 0.21, "atom_that_it_replaces": 2.89, "nearest_neighbours": [{"element": "C", "count": 4, "mean_charge": -2.42, "in_the_perfect_crystal": -2.89}]}, "−2": {"guest": 0.08, "atom_that_it_replaces": 2.89, "nearest_neighbours": [{"element": "C", "count": 4, "mean_charge": -2.52, "in_the_perfect_crystal": -2.89}]}}}, "second_code": {"method": "Our DFT code repeated the stable states in r²SCAN as single points on VASP's structures and spins, with its own PAW files and its own energies of the elements. It then searched each for a lower electronic state, with the spin free and the atoms held. The structures, the band edges, any change in a larger supercell and any hydrogen-like estimate are taken from the first calculation, so those aren't checked.", "levels_above_valence_band": {"(+2/+1)": {"VASP_eV": 0.81, "dft_eV": 0.83, "difference_as_percent_of_the_gap": 0.7}, "(+1/0)": {"VASP_eV": 1.34, "dft_eV": 1.35, "difference_as_percent_of_the_gap": 0.3}, "(0/−1)": {"VASP_eV": 1.85, "dft_eV": 1.86, "difference_as_percent_of_the_gap": 0.1}, "(−1/−2)": {"VASP_eV": 2.83, "dft_eV": 2.82, "difference_as_percent_of_the_gap": -0.4}}, "formation_energy_from_the_elements_in_mid_gap": {"VASP_eV": 5.38, "dft_eV": 5.36, "difference_as_percent": -0.4}, "search_by_charge": {"+2": "It found no state more than 0.05 eV lower.", "+1": "It found no state more than 0.05 eV lower.", "0": "It found no state more than 0.05 eV lower.", "−1": "It found no state more than 0.05 eV lower.", "−2": "It found no state more than 0.05 eV lower."}}, "g0w0": {"method": "Our DFT code ran G₀W₀ from r²SCAN, without spin–orbit coupling, on the host's own cell, with a k-mesh of 6×6×2, and on the defect's closed shells, with the supercell's 96 sites and one k-point. A closed shell's quasiparticle gives the level with the atoms held, and our own code corrects that for the cell's size, taking its charge as a point. VASP's energy of the relaxation that follows is added where an electron leaves, and subtracted where one arrives. A level that takes several electrons at once is the mean of its steps. These levels weren't converged in the cell's size or checked against measurements, and a d or f level can depend strongly on the functional from which G₀W₀ starts.", "host's_gap_eV": 3.47, "levels": {"(+2/+1)": {"r²SCAN's_level_as_percent_of_HSE06's_gap": 26, "G₀W₀'s_level_above_its_valence_band_eV": 0.73, "as_percent_of_its_gap": 21, "steps": [{"from_charge": 2, "to_charge": 1, "G₀W₀'s_level_with_the_atoms_held_eV": 0.95, "r²SCAN's_relaxation_energy_eV": 0.3, "change_in_a_larger_supercell_eV": 0.08}]}}}}, "HSE06": {"method": {"name": "HSE06 supercell at one k-point, with the atoms relaxed from where r²SCAN left them after a search in PBEsol, and corrected for its size, with r²SCAN's changes of energy in a larger supercell of 184 atoms", "program": "Our DFT code, after the semilocal runs in VASP 6.6.1, with our own scripts for the search, the relaxations and the size correction", "known_error": "As it's run here, against 33 measured levels of 4d and 5d metals on a site (21 in Si or Ge), this method was 0.12 eV off on average, or 10% of the gap (32% at worst), and mostly too high, where guessing mid-gap is 26% off. Any that it didn't find in the gap (6) count as at its edge. That passed our mark. The tests of the method as it's run here weren't blind: the calculation, and our rules for which values count, were refined after results on those cases had been seen, though nothing was fitted to them."}, "values": {"host_band_gap_eV": 3.14, "stable_charges": [2, 1, 0, -1, -2], "transition_levels": [{"charges": "+2/+1", "above_valence_band_eV": 0.62, "below_conduction_band_eV": 2.52}, {"charges": "+1/0", "above_valence_band_eV": 1.15, "below_conduction_band_eV": 1.99}, {"charges": "0/-1", "above_valence_band_eV": 1.68, "below_conduction_band_eV": 1.46}, {"charges": "-1/-2", "above_valence_band_eV": 2.66, "below_conduction_band_eV": 0.48}], "capture_of_a_carrier": {"charge_before": -1, "captures": "hole", "zero_phonon_line_eV": 1.68, "relaxation_energy_eV": 0.29, "mean_phonon_energy_meV": 89, "huang_rhys_factor": 3.3, "classical_barrier_to_nonradiative_capture_eV": 1.64, "emission_peak_if_radiative_eV": 1.38, "emission_width_at_300_K_eV": 0.39}}}, "DD-RSH-CAM": {"method": {"name": "DD-RSH-CAM supercell at one k-point, with the atoms relaxed from where r²SCAN left them after a search in PBEsol, and corrected for its size, with r²SCAN's changes of energy in a larger supercell of 184 atoms", "program": "Our DFT code, after the semilocal runs in VASP 6.6.1, with our own scripts for the search, the relaxations and the size correction", "known_error": "As it's run here, against 31 measured levels of 4d and 5d metals on a site (21 in Si or Ge), this method was 0.17 eV off on average, or 13% of the gap (32% at worst), and mostly too high, where guessing mid-gap is 25% off. Any that it didn't find in the gap (6) count as at its edge. That passed our mark. It gave no value for 2 more. The tests of the method as it's run here weren't blind: the calculation, and our rules for which values count, were refined after results on those cases had been seen, though nothing was fitted to them."}, "values": {"host_band_gap_eV": 3.34, "stable_charges": [2, 1, 0, -1, -2], "transition_levels": [{"charges": "+2/+1", "above_valence_band_eV": 0.76, "below_conduction_band_eV": 2.58}, {"charges": "+1/0", "above_valence_band_eV": 1.29, "below_conduction_band_eV": 2.05}, {"charges": "0/-1", "above_valence_band_eV": 1.81, "below_conduction_band_eV": 1.53}, {"charges": "-1/-2", "above_valence_band_eV": 2.82, "below_conduction_band_eV": 0.52}], "capture_of_a_carrier": {"charge_before": -1, "captures": "hole", "zero_phonon_line_eV": 1.81, "relaxation_energy_eV": 0.29, "mean_phonon_energy_meV": 89, "huang_rhys_factor": 3.3, "classical_barrier_to_nonradiative_capture_eV": 1.97, "emission_peak_if_radiative_eV": 1.51, "emission_width_at_300_K_eV": 0.39}}}}, "agreement": "The functionals r²SCAN, HSE06 and DD-RSH-CAM agree that this defect can turn positive (a donor level) or negative (an acceptor level), and that it is stable at a charge of +2, +1, 0, −1 and −2. A level counts here however deep it is, and needn't dope the crystal. Of the levels that can be compared, (+2/+1) differs most: r²SCAN, HSE06 and DD-RSH-CAM put it 26%, 20% and 23% of the way up their gaps, and differ by 6% of the gap. These results aren't independent: the hybrids start from r²SCAN's structures and spins, or from each other's, and try no other charge, and r²SCAN takes HSE06's band edges.", "formation_energy_from_the_elements_in_mid_gap": {"about": "The guest comes from its element at 0 K, and any atom that it replaces returns to its own, so no compound limits their chemical potentials. The Fermi level is in the middle of HSE06's gap, and each method has its own lowest charge there. The elements have r²SCAN's structures and magnetic orders in each method, but for weak moments and moves worth under 0.05 eV, and any change that r²SCAN found in a larger supercell is added in each. Unless it's noted otherwise, the r²SCAN and rev-vdW-DF2 values are VASP's, shifted by our DFT code's difference from it on single points in r²SCAN. The HSE06 value comes from the same code and supercells as its levels, with no dispersion forces. The rev-vdW-DF2 value comes from single points in VASP on r²SCAN's structures and spins, at each charge within 0.5 eV of the lowest in r²SCAN. HSE06's and rev-vdW-DF2's formation energies haven't been checked against measurements. HSE06's value rests on elemental Pt, and a hybrid is poorly suited to a metal with partly filled d bands.", "r²SCAN": {"program": "VASP, shifted towards our DFT code", "charge": 0, "energy_eV": 5.36}, "HSE06": {"program": "our DFT code", "charge": 0, "energy_eV": 5.4, "by_charge_with_fermi_level_at_valence_band_top_eV": {"+2": 3.64, "+1": 4.25, "0": 5.4, "−1": 7.08, "−2": 9.74}}, "rev-vdW-DF2": {"program": "VASP, shifted towards our DFT code", "charge": 0, "energy_eV": 5.27}, "agreement": {"on_the_sign": "they agree", "spread_eV": 0.13, "spread_as_percent_of_the_mean_size": 2}}, "explaining_quantities": {"about": "These are for the first supercell, and the charges that came out stable, except those whose energy is only an estimate. Each functional relaxes from the last one's structure, and stops once it's predicted to gain under 8 meV more (16 in r²SCAN, after its first step), so distances may be a few hundredths of an Å off its own minimum, or still the last one's. One k-point can split bonds that should be equal, by as much as 6% for a soft centre in a narrow gap, and so a splitting of that size doesn't show a real distortion. A guest's move off its site may be false too. Orbitals are Kohn–Sham ones at the supercell's one k-point, which misses the band edges, and count from that functional's own valence-band top with no correction for the cell's charge, so they aren't transition levels. The nearest atoms needn't all be bonded.", "host_band_edges_on_r²SCAN's_structure_with_the_mean_potentials_aligned": {"r²SCAN": {"valence_band_top_eV": 0.0, "conduction_band_bottom_eV": 2.61}, "HSE06": {"valence_band_top_eV": -0.48, "conduction_band_bottom_eV": 2.66}}, "host_static_permittivity_in_r²SCAN_principal_values": [9.8, 9.8, 10.4], "r²SCAN": {"moments_and_shares": "within VASP's atomic spheres", "nearest_atoms_of_the_replaced_atom_Å": {"C": [1.89, 1.89, 1.89, 1.89]}, "by_charge": {"+2": {"no_atom_moved_in_this_functional": true, "nearest_atoms_Å": {"C": [1.99, 1.99, 1.99, 2.01]}, "guest_off_its_site_Å": 0.03, "largest_move_of_a_host_atom_Å": 0.13, "the_cell's_moment_μB": 0, "highest_filled_orbital": {"eV": -0.31, "percent_on_the_guest": 3}, "lowest_empty_orbital": {"eV": 0.83, "percent_on_the_guest": 47}}, "+1": {"nearest_atoms_Å": {"C": [2.03, 2.03, 2.03, 2.05]}, "guest_off_its_site_Å": 0.04, "largest_move_of_a_host_atom_Å": 0.19, "the_cell's_moment_μB": 1, "moment_on_the_guest_μB": 0.31, "highest_filled_orbital": {"eV": 0.68, "percent_on_the_guest": 46}, "lowest_empty_orbital": {"eV": 1.08, "percent_on_the_guest": 47}}, "0": {"nearest_atoms_Å": {"C": [2.04, 2.05, 2.07, 2.09]}, "guest_off_its_site_Å": 0.02, "largest_move_of_a_host_atom_Å": 0.18, "the_cell's_moment_μB": 2, "moment_on_the_guest_μB": 0.63, "highest_filled_orbital": {"eV": 0.93, "percent_on_the_guest": 46}, "lowest_empty_orbital": {"eV": 1.31, "percent_on_the_guest": 48}}, "-1": {"nearest_atoms_Å": {"C": [2.09, 2.09, 2.09, 2.1]}, "guest_off_its_site_Å": 0.01, "largest_move_of_a_host_atom_Å": 0.21, "the_cell's_moment_μB": 3, "moment_on_the_guest_μB": 0.98, "highest_filled_orbital": {"eV": 1.21, "percent_on_the_guest": 46}, "lowest_empty_orbital": {"eV": 1.94, "percent_on_the_guest": 53}}, "-2": {"nearest_atoms_Å": {"C": [2.1, 2.1, 2.11, 2.13]}, "guest_off_its_site_Å": 0.03, "largest_move_of_a_host_atom_Å": 0.24, "the_cell's_moment_μB": 2, "moment_on_the_guest_μB": 0.69, "highest_filled_orbital": {"eV": 1.82, "percent_on_the_guest": 52}, "lowest_empty_orbital": {"eV": 2.17, "percent_on_the_guest": 55}}}}, "HSE06": {"moments_and_shares": "Hirshfeld's and Voronoi's, in our DFT code", "nearest_atoms_of_the_replaced_atom_Å": {"C": [1.89, 1.89, 1.89, 1.89]}, "by_charge": {"+2": {"nearest_atoms_Å": {"C": [1.98, 1.99, 1.99, 2.01]}, "guest_off_its_site_Å": 0.03, "largest_move_of_a_host_atom_Å": 0.12, "the_cell's_moment_μB": 0, "highest_filled_orbital": {"eV": -0.32, "percent_on_the_guest": 1}, "lowest_empty_orbital": {"eV": 1.43, "percent_on_the_guest": 26}}, "+1": {"nearest_atoms_Å": {"C": [2.01, 2.01, 2.01, 2.03]}, "guest_off_its_site_Å": 0.04, "largest_move_of_a_host_atom_Å": 0.18, "the_cell's_moment_μB": 1, "moment_on_the_guest_μB": 0.33, "highest_filled_orbital": {"eV": 0.63, "percent_on_the_guest": 25}, "lowest_empty_orbital": {"eV": 1.67, "percent_on_the_guest": 27}}, "0": {"nearest_atoms_Å": {"C": [2.02, 2.02, 2.05, 2.07]}, "guest_off_its_site_Å": 0.02, "largest_move_of_a_host_atom_Å": 0.17, "the_cell's_moment_μB": 2, "moment_on_the_guest_μB": 0.68, "highest_filled_orbital": {"eV": 0.91, "percent_on_the_guest": 25}, "lowest_empty_orbital": {"eV": 1.93, "percent_on_the_guest": 28}}, "-1": {"nearest_atoms_Å": {"C": [2.07, 2.07, 2.07, 2.08]}, "guest_off_its_site_Å": 0.02, "largest_move_of_a_host_atom_Å": 0.19, "the_cell's_moment_μB": 3, "moment_on_the_guest_μB": 1.08, "highest_filled_orbital": {"eV": 1.2, "percent_on_the_guest": 26}, "lowest_empty_orbital": {"eV": 2.53, "percent_on_the_guest": 28}}, "-2": {"nearest_atoms_Å": {"C": [2.08, 2.08, 2.09, 2.12]}, "guest_off_its_site_Å": 0.03, "largest_move_of_a_host_atom_Å": 0.24, "the_cell's_moment_μB": 2, "moment_on_the_guest_μB": 0.77, "highest_filled_orbital": {"eV": 1.81, "percent_on_the_guest": 29}, "lowest_empty_orbital": {"eV": 2.79, "percent_on_the_guest": 30}}}}, "DD-RSH-CAM": {"moments_and_shares": "Hirshfeld's and Voronoi's, in our DFT code", "nearest_atoms_of_the_replaced_atom_Å": {"C": [1.89, 1.89, 1.89, 1.89]}, "by_charge": {"+2": {"nearest_atoms_Å": {"C": [1.99, 1.99, 1.99, 2.02]}, "guest_off_its_site_Å": 0.03, "largest_move_of_a_host_atom_Å": 0.12, "the_cell's_moment_μB": 0, "highest_filled_orbital": {"eV": -0.33, "percent_on_the_guest": 1}, "lowest_empty_orbital": {"eV": 1.73, "percent_on_the_guest": 25}}, "+1": {"nearest_atoms_Å": {"C": [2.01, 2.01, 2.02, 2.04]}, "guest_off_its_site_Å": 0.04, "largest_move_of_a_host_atom_Å": 0.18, "the_cell's_moment_μB": 1, "moment_on_the_guest_μB": 0.32, "highest_filled_orbital": {"eV": 0.61, "percent_on_the_guest": 24}, "lowest_empty_orbital": {"eV": 1.96, "percent_on_the_guest": 26}}, "0": {"nearest_atoms_Å": {"C": [2.02, 2.03, 2.05, 2.08]}, "guest_off_its_site_Å": 0.02, "largest_move_of_a_host_atom_Å": 0.18, "the_cell's_moment_μB": 2, "moment_on_the_guest_μB": 0.68, "highest_filled_orbital": {"eV": 0.89, "percent_on_the_guest": 24}, "lowest_empty_orbital": {"eV": 2.21, "percent_on_the_guest": 27}}, "-1": {"nearest_atoms_Å": {"C": [2.07, 2.07, 2.07, 2.09]}, "guest_off_its_site_Å": 0.02, "largest_move_of_a_host_atom_Å": 0.19, "the_cell's_moment_μB": 3, "moment_on_the_guest_μB": 1.09, "highest_filled_orbital": {"eV": 1.17, "percent_on_the_guest": 25}, "lowest_empty_orbital": {"eV": 2.83, "percent_on_the_guest": 27}}, "-2": {"nearest_atoms_Å": {"C": [2.08, 2.09, 2.09, 2.13]}, "guest_off_its_site_Å": 0.03, "largest_move_of_a_host_atom_Å": 0.24, "the_cell's_moment_μB": 2, "moment_on_the_guest_μB": 0.79, "highest_filled_orbital": {"eV": 1.81, "percent_on_the_guest": 27}, "lowest_empty_orbital": {"eV": 3.1, "percent_on_the_guest": 29}}}}}, "structure": {"host": {"relaxed_in": "r²SCAN", "relaxed_by": "our DFT code", "cell": {"a": 3.078, "c": 10.077}, "sites": [["Si", "2a", 0, 0, 0], ["Si", "2b", "1/3", "2/3", 0.2501], ["C", "2a", 0, 0, 0.1874], ["C", "2b", "1/3", "2/3", 0.4381]], "starting_structure": "a calculated one from the Alexandria database"}, "defect_in_r²SCAN": {"supercell_vectors_Å": [[0.0, 0.0, 10.077], [9.233, 5.331, 0.0], [0.0, 10.662, 0.0]], "the_16_nearest_atoms_from_the_guest_by_charge_Å": {"+2": [["C", 1.63, 0.94, -0.64], ["C", 0.02, -1.88, -0.65], ["C", -1.62, 0.96, -0.65], ["C", 0.02, 0.01, 2.01], ["Si", -3.11, -0.02, 0.05], ["Si", -1.56, -2.69, 0.05], ["Si", -1.53, 0.9, -2.56], ["Si", 0.02, -1.78, -2.56], ["Si", 1.55, 0.89, -2.56], ["Si", -1.52, 2.73, 0.05], ["Si", 1.6, -2.69, 0.05], ["Si", 1.55, 2.72, 0.05], ["Si", 3.14, -0.02, 0.05], ["Si", -1.56, 0.92, 2.56], ["Si", 0.02, -1.82, 2.56], ["Si", 1.6, 0.92, 2.56]], "+1": [["C", -0.04, -1.92, -0.64], ["C", -1.67, 0.94, -0.67], ["C", 1.63, 0.97, -0.72], ["C", -0.07, -0.06, 2.05], ["Si", 1.52, 0.88, 2.54], ["Si", 3.09, -0.02, 0.01], ["Si", 1.52, 2.7, 0.0], ["Si", 1.54, -2.71, 0.03], ["Si", -0.03, -1.8, -2.55], ["Si", -1.57, 2.69, 0.02], ["Si", 1.53, 0.89, -2.58], ["Si", -1.57, 0.88, -2.56], ["Si", -3.14, -0.03, 0.03], ["Si", -1.61, 0.88, 2.56], ["Si", -1.6, -2.71, 0.03], ["Si", -0.05, -1.85, 2.56]], "0": [["C", -1.67, 0.94, -0.71], ["C", -0.04, -1.94, -0.66], ["C", 1.68, 1.0, -0.67], ["C", 0.03, -0.02, 2.09], ["Si", -1.54, 2.68, 0.01], ["Si", 0.0, -1.79, -2.53], ["Si", 1.56, 0.9, -2.52], ["Si", -3.1, -0.01, 0.01], ["Si", 1.55, -2.69, 0.03], ["Si", -1.53, 0.88, 2.56], ["Si", 3.11, 0.01, 0.03], ["Si", -1.55, 0.89, -2.55], ["Si", 1.57, 2.7, 0.03], ["Si", -1.56, -2.7, 0.03], ["Si", 1.57, 0.89, 2.57], ["Si", 0.01, -1.8, 2.57]], "-1": [["C", 1.71, 0.98, -0.68], ["C", 0.0, -1.97, -0.69], ["C", -1.7, 0.99, -0.69], ["C", 0.0, 0.0, 2.1], ["Si", -1.55, 0.9, -2.52], ["Si", 0.0, -1.79, -2.52], ["Si", 1.56, 0.9, -2.52], ["Si", -3.1, 0.01, 0.01], ["Si", -1.54, -2.69, 0.01], ["Si", -1.55, 2.68, 0.01], ["Si", 1.56, 2.68, 0.01], ["Si", 1.54, -2.69, 0.01], ["Si", 3.1, 0.01, 0.01], ["Si", -1.54, 0.89, 2.55], ["Si", 0.0, -1.78, 2.55], ["Si", 1.55, 0.89, 2.56]], "-2": [["C", -1.7, 0.98, -0.74], ["C", 0.01, -1.97, -0.73], ["C", 1.73, 0.99, -0.68], ["C", 0.06, 0.03, 2.13], ["Si", -3.06, 0.02, -0.02], ["Si", -1.53, 2.66, -0.02], ["Si", -1.51, -2.67, -0.02], ["Si", -1.49, 0.9, 2.53], ["Si", 1.55, -2.66, -0.01], ["Si", 0.04, -1.75, 2.54], ["Si", 1.56, 0.9, -2.5], ["Si", -1.53, 0.89, -2.53], ["Si", 0.02, -1.78, -2.53], ["Si", 1.58, 2.67, 0.0], ["Si", 3.11, 0.02, 0.0], ["Si", 1.57, 0.9, 2.55]]}}}, "notes": {"on all the methods": ["Charges from +2 to −4 were calculated, in a supercell of 96 atoms whose images lie 10.1 Å apart. There, at one mean-value k-point, away from Γ, VASP relaxed 78 defect structures with PBEsol, and then, with r²SCAN, the best at each charge that the defect held. A relaxation stops, often at its first step in the second functional, once it is predicted to gain under 4 meV more in the first or 8 meV in the second (16 after its first step), and that gain is counted. One that runs out of steps may have up to 50 meV left. The size correction (after Kumagai and Oba) uses a static permittivity of 9.8 to 10.4 by axis. Of the structures in PBEsol, 24 began from random distortions on the reported site, at charges of +2, +1, 0, −1, −2 and −3. Where PBEsol left other forms near the best there, the lowest few were relaxed in r²SCAN too. That stage found no clearly lower state that is counted. Each of two sites of Si had its own search through the charges. The numbers here are for the site Si2, on which the defect costs least in r²SCAN, to within 0.1 eV, in mid-gap.", "The levels on the other site are only for information, and are from r²SCAN's energies in the first supercell, counted from HSE06's valence-band top. On Si1 it costs 0.09 eV more in mid-gap, and has (+2/+1) at 0.73 eV; (+1/0) at 1.35 eV; (0/−1) at 1.98 eV; (−1/−2) at 2.85 eV.", "An electron that might trap itself beside it wasn't sought.", "Only the nearest neighbours are listed, so longer bonds may be left out.", "An element's sites are numbered in the order in which the structure lists them.", "Every value leaves out spin–orbit coupling, which in r²SCAN hardly changes the host's gap. It is strong in the 5d shell of Pt, so any level or spin that involves that shell is less sure.", "The host was relaxed with its symmetry kept. On a coarser k-mesh that both codes took, VASP's gap with the supercell's PAW files differs from our DFT code's in HSE06 by +0.004 eV (+0.1%), and in DD-RSH-CAM by +0.027 eV (+0.8%).", "DD-RSH-CAM's share of exact exchange comes from the electronic permittivity in r²SCAN, and wasn't made self-consistent. Fitted to the screening in the random-phase approximation on r²SCAN's bands, its inverse range is 1.45 Å⁻¹.", "The search can still miss a lower structure. In 91 settled defects of a random sample, twelve further random starting structures at each charge that they held lowered the least energy at some Fermi level by over 0.1 eV in 11, in r²SCAN's first supercell. The median of those falls was 0.4 eV (17% of the gap), and the largest 1.9 eV. Counting unstable charges too, 27 of 424 states fell by over 0.1 eV. This record's values include no such further random structures.", "To scale any error here, 0.1 eV is 3.2% of this crystal's gap in HSE06. The tests and other runs of ours that the methods' notes cite mostly used earlier builds of the programs."], "on r²SCAN": ["Aligned by the mean electrostatic potential, HSE06's valence-band top lies 0.48 eV below r²SCAN's, and its conduction-band bottom 0.05 eV above r²SCAN's, whose gap is 2.61 eV with the supercell's settings. Unless it is said below, a deep level stays put while those edges move, so its depth changes by that edge's shift.", "With r²SCAN, VASP also relaxed the states that are stable or nearly so in a larger supercell, of 184 atoms whose images lie 13.0 Å apart, and corrected them likewise. That changed their energies by −0.11 eV at +2, −0.03 eV at +1, 0.00 eV at 0, −0.04 eV at −1, −0.06 eV at −2 and −0.08 eV at −3. The results include those changes, while the structures and the relaxation that follows a capture are the first cell's. Any other charge takes the change of the nearest one that was repeated. Counting from the valence-band top, the first cell alone gave (+2/+1) at 0.72 eV; (+1/0) at 1.31 eV; (0/−1) at 1.90 eV; (−1/−2) at 2.85 eV.", "At a charge of 0, with two unpaired electrons and 50% of the atoms' spin on one Pt, it has 4 C at 2.04 to 2.09 Å, where Si had 4 C at 1.89 Å. At a charge of −1, with three unpaired electrons and 53% of the atoms' spin on one Pt, it has 4 C at 2.09 Å, where Si had 4 C at 1.89 Å. At a charge of +1, with one unpaired electron and 47% of the atoms' spin on one Pt, it has 4 C at 2.04 Å, where Si had 4 C at 1.89 Å. At a charge of +2, it has 4 C at 1.99 to 2.01 Å, where Si had 4 C at 1.89 Å. At a charge of −2, with two unpaired electrons and 54% of the atoms' spin on one Pt, it has 4 C at 2.10 to 2.13 Å, where Si had 4 C at 1.89 Å.", "At a charge of +1 the defect can capture an electron from the conduction-band bottom, which frees 1.80 eV. The atoms then move, by 1.0 amu^½ Å in mass-weighted distance, and give 0.30 eV to phonons, so the emission peaks at 1.50 eV. Of that relaxation, 0.10 eV is the correction for the cell's size, mostly for the ions' polarisation beyond it. The motion and its forces are only those within the cell. By the forces that set off that motion, the phonons' mean energy is 83 meV, and so the Huang–Rhys factor is 3.6. That makes the band 0.37 eV wide at half its height in the cold, and 0.38 eV at 300 K. The two states' parabolas cross 1.9 eV up, which is the classical barrier to capture without light. Any error in HSE06's gap passes into these energies. Stiff modes rule the phonons' mean energy, so the Huang–Rhys factor is a lower bound. This isn't the light of a transition within Pt's own d or f shells, which wasn't calculated. In our tests of an earlier version of this method in GaN, emission peaks were 0.15 to 0.9 eV too low, or 4 to 26% of its gap.", "Where Pt has a partly filled d or f shell, its levels are less sure, since r²SCAN misplaces such a shell.", "With the Fermi level at the valence-band top, the formation energy is 17.64 eV at a charge of −4. By these runs that charge is never stable, and in a larger cell the defect may not keep it.", "The size correction reaches 1.6 eV in the first supercell, so the energy at a charge of −3 is less sure. HSE06 often makes so wide a gap too narrow, by a few tenths of an eV or, in the widest, by over 2 eV, so levels may lie further from one edge or both than is given, and one just inside the true gap may be missed. The edges' error also passes into the formation energies of charged states, and of those with a shallow or localised carrier.", "The chemical potentials rest on energies at 0 K in r²SCAN, by our DFT code, of the elements, the host and any competing phases, each relaxed within its symmetry and searched for lower magnetic states in small cells. Those phases were picked from lists of known and predicted crystals by earlier calculations and learned potentials' estimates, so one may have been missed. Unmeasured cells that seem to be only the host with a little of the guest weren't counted."], "on HSE06": ["Our DFT code then relaxed the perfect cell and seven of the defect's structures in HSE06, on the same lattice. The perfect cell's atoms hardly moved. The valence-band top and the gap of 3.14 eV are HSE06's by our DFT code for the crystal's own cell, whose atoms were relaxed likewise, but on a k-mesh and with its symmetry kept. That hardly changed the gap.", "At each structure's end our DFT code searched for a lower electronic state, with the net spin free. The atoms were held in that search, so it can miss a state that is lower only once they have moved. For the states that count it found none more than 0.03 eV lower.", "With r²SCAN, VASP also relaxed the states that are stable or nearly so in a larger supercell, of 184 atoms whose images lie 13.0 Å apart, and corrected them likewise. That changed their energies by −0.11 eV at +2, −0.03 eV at +1, 0.00 eV at 0, −0.04 eV at −1, −0.06 eV at −2 and −0.08 eV at −3. HSE06 wasn't run in that cell, and its energies at those charges are given the same changes. Any other charge takes the change of the nearest one that was repeated.", "As the Fermi level rises through the gap, the defect's charge goes from +2 to +1, then 0, then −1, then −2. (+2/+1) lies 0.62 eV above the valence-band top and 2.52 eV below the conduction-band bottom. (+1/0) lies 1.15 eV above the valence-band top and 1.99 eV below the conduction-band bottom. (0/−1) lies 1.68 eV above the valence-band top and 1.46 eV below the conduction-band bottom. (−1/−2) lies 2.66 eV above the valence-band top and 0.48 eV below the conduction-band bottom.", "Counting from the valence-band top, the study from r²SCAN's energies, in the same gap, has (+2/+1) at 0.81 eV; (+1/0) at 1.34 eV; (0/−1) at 1.85 eV; (−1/−2) at 2.83 eV.", "At a charge of 0, with two unpaired electrons and 34% of the atoms' spin on one Pt, it has 4 C at 2.02 to 2.07 Å, where Si had 4 C at 1.89 Å. At a charge of +1, with one unpaired electron and 48% of the atoms' spin on one Pt and one C, it has 4 C at 2.01 Å, where Si had 4 C at 1.89 Å. At a charge of −1, with three unpaired electrons and 36% of the atoms' spin on one Pt, it has 4 C at 2.07 Å, where Si had 4 C at 1.89 Å. At a charge of +2, it has 4 C at 1.98 to 2.01 Å, where Si had 4 C at 1.89 Å. At a charge of −2, with two unpaired electrons and 38% of the atoms' spin on one Pt, it has 4 C at 2.08 to 2.12 Å, where Si had 4 C at 1.89 Å.", "The defect's own relaxation in HSE06 gained 0.01 eV at +2, 0.02 eV at +1, 0.01 eV at 0, 0.01 eV at −1, 0.01 eV at −2, 0.01 eV at −3 and 0.01 eV at −4.", "At a charge of −1 the defect can capture a hole from the valence-band top, which frees 1.68 eV. The atoms then move, by 0.7 amu^½ Å in mass-weighted distance, and give 0.29 eV to phonons, so the emission peaks at 1.38 eV. Of that relaxation, 0.10 eV is the correction for the cell's size, mostly for the ions' polarisation beyond it. The motion and its forces are only those within the cell. By the forces that set off that motion, the phonons' mean energy is 89 meV, and so the Huang–Rhys factor is 3.3. That makes the band 0.38 eV wide at half its height in the cold, and 0.39 eV at 300 K. The two states' parabolas cross 1.6 eV up, which is the classical barrier to capture without light. Any error in HSE06's gap passes into these energies. Stiff modes rule the phonons' mean energy, so the Huang–Rhys factor is a lower bound. This isn't the light of a transition within Pt's own d or f shells, which wasn't calculated. This hybrid's light, as it's calculated here, wasn't checked against measurement.", "Where Pt has a partly filled d or f shell, its levels are less sure, since its starting structures and spins come from semilocal functionals, and a hybrid too can misplace such a shell.", "HSE06 often makes so wide a gap too narrow, by a few tenths of an eV or, in the widest, by over 2 eV, so levels may lie further from one edge or both than is given, and one just inside the true gap may be missed."], "on DD-RSH-CAM": ["Our DFT code then relaxed the perfect cell and seven of the defect's structures in DD-RSH-CAM, on the same lattice. The perfect cell's atoms hardly moved. The valence-band top and the gap of 3.34 eV are DD-RSH-CAM's by our DFT code for the crystal's own cell, whose atoms were relaxed likewise, but on a k-mesh and with its symmetry kept. That hardly changed the gap. DD-RSH-CAM's share of exact exchange falls from 100% at short range to 15% at long range, which is the inverse of the crystal's electronic permittivity, and is half way between at 0.3 Å.", "At each structure's end our DFT code searched for a lower electronic state, with the net spin free. The atoms were held in that search, so it can miss a state that is lower only once they have moved. For the states that count it found none more than 0.03 eV lower.", "With r²SCAN, VASP also relaxed the states that are stable or nearly so in a larger supercell, of 184 atoms whose images lie 13.0 Å apart, and corrected them likewise. That changed their energies by −0.11 eV at +2, −0.03 eV at +1, 0.00 eV at 0, −0.04 eV at −1, −0.06 eV at −2 and −0.08 eV at −3. DD-RSH-CAM wasn't run in that cell, and its energies at those charges are given the same changes. Any other charge takes the change of the nearest one that was repeated.", "As the Fermi level rises through the gap, the defect's charge goes from +2 to +1, then 0, then −1, then −2. (+2/+1) lies 0.76 eV above the valence-band top and 2.58 eV below the conduction-band bottom. (+1/0) lies 1.29 eV above the valence-band top and 2.05 eV below the conduction-band bottom. (0/−1) lies 1.81 eV above the valence-band top and 1.53 eV below the conduction-band bottom. (−1/−2) lies 2.82 eV above the valence-band top and 0.52 eV below the conduction-band bottom.", "Counting from the valence-band top, the study from r²SCAN's energies, in HSE06's gap of 3.1 eV, has (+2/+1) at 0.81 eV; (+1/0) at 1.34 eV; (0/−1) at 1.85 eV; (−1/−2) at 2.83 eV. That puts (+2/+1) 2.33 eV, (+1/0) 1.80 eV, (0/−1) 1.29 eV and (−1/−2) 0.31 eV below HSE06's conduction-band bottom.", "At a charge of 0, with two unpaired electrons and 34% of the atoms' spin on one Pt, it has 4 C at 2.02 to 2.08 Å, where Si had 4 C at 1.89 Å. At a charge of +1, with one unpaired electron and 49% of the atoms' spin on one Pt and one C, it has 4 C at 2.02 Å, where Si had 4 C at 1.89 Å. At a charge of −1, with three unpaired electrons and 36% of the atoms' spin on one Pt, it has 4 C at 2.08 Å, where Si had 4 C at 1.89 Å. At a charge of +2, it has 4 C at 1.99 to 2.02 Å, where Si had 4 C at 1.89 Å. At a charge of −2, with two unpaired electrons and 39% of the atoms' spin on one Pt, it has 4 C at 2.08 to 2.13 Å, where Si had 4 C at 1.89 Å.", "The defect's own relaxation in DD-RSH-CAM gained 0.01 eV at +2, 0.01 eV at +1, 0.01 eV at 0, 0.01 eV at −1, 0.01 eV at −2, 0.00 eV at −3 and 0.00 eV at −4.", "At a charge of −1 the defect can capture a hole from the valence-band top, which frees 1.81 eV. The atoms then move, by 0.6 amu^½ Å in mass-weighted distance, and give 0.29 eV to phonons, so the emission peaks at 1.51 eV. Of that relaxation, 0.10 eV is the correction for the cell's size, mostly for the ions' polarisation beyond it. The motion and its forces are only those within the cell. By the forces that set off that motion, the phonons' mean energy is 89 meV, and so the Huang–Rhys factor is 3.3. That makes the band 0.38 eV wide at half its height in the cold, and 0.39 eV at 300 K. The two states' parabolas cross 2.0 eV up, which is the classical barrier to capture without light. Any error in DD-RSH-CAM's gap passes into these energies. Stiff modes rule the phonons' mean energy, so the Huang–Rhys factor is a lower bound. This isn't the light of a transition within Pt's own d or f shells, which wasn't calculated. This hybrid's light, as it's calculated here, wasn't checked against measurement.", "Where Pt has a partly filled d or f shell, its levels are less sure, since its starting structures and spins come from semilocal functionals, and a hybrid too can misplace such a shell."]}, "run_times": ["HSE06 single point, with a search for lower states, in our DFT code, 2 runs (96 atoms): 147 to 389 s each on 8 vCPUs (AMD EPYC).", "HSE06 relaxation, with a search for lower states, in our DFT code, 6 runs (96 atoms): 65 to 591 s each on 8 vCPUs (AMD EPYC).", "HSE06 band edges of the host in our DFT code, 2 runs (8 atoms): 6 to 9 s each on 16 vCPUs (AMD EPYC).", "HSE06 relaxation of the host's own cell in our DFT code (8 atoms): 11 s on 8 vCPUs (AMD EPYC).", "HSE06 relaxation, with a search for lower states, in our DFT code, 2 runs (96 atoms): 23 s each on one H200.", "DD-RSH-CAM single point, with a search for lower states, in our DFT code, 2 runs (96 atoms): 237 to 847 s each on 8 vCPUs (AMD EPYC).", "DD-RSH-CAM relaxation, with a search for lower states, in our DFT code, 8 runs (96 atoms): 75 to 637 s each on 8 vCPUs (AMD EPYC).", "DD-RSH-CAM band edges of the host in our DFT code, 2 runs (8 atoms): 7 to 9 s each on 16 vCPUs (AMD EPYC).", "DD-RSH-CAM relaxation of the host's own cell in our DFT code (8 atoms): 19 s on 8 vCPUs (AMD EPYC).", "HSE06 single point of a reference in our DFT code, 2 runs (1 to 2 atoms): 7 to 16 s each on 8 vCPUs (AMD EPYC).", "r²SCAN single point, with a search for lower states, in our DFT code, 6 runs (96 atoms): 34 to 97 s each on 8 vCPUs (AMD EPYC).", "r²SCAN single point of a reference in our DFT code, 2 runs (1 to 2 atoms): 2 to 3 s each on 8 vCPUs (AMD EPYC).", "G₀W₀ of the host in our DFT code (8 atoms): 7 s on 16 vCPUs (AMD EPYC).", "G₀W₀ of a doped supercell in our DFT code (96 atoms): 54 s on 16 vCPUs (AMD EPYC)."]}